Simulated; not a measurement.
{"formula": "Ba6ZrO8", "space_group": "Fm-3m", "property": "lattice thermal conductivity", "of": {"temperature_K": 600}, "method": {"name": "the phonons' Boltzmann equation with three-phonon, four-phonon and isotope scattering, and wave-like tunnelling between branches, on forces from r²SCAN", "program": "The DFT code, phono3py 4.13 and FourPhonon 1.3, with our own scripts for the force constants", "known_error": "In our tests near 300 K, some in PBEsol, crystals that were too anharmonic for this method or had imaginary modes came out at 0.3 to 4 times the measured value."}, "notes": ["The crystal is taken as perfectly ordered, and any mixing of its elements on one kind of site, as in a solid solution, would usually lower the conductivity, and greatly if their masses differ widely.", "Wavevectors q are in the reciprocal axes of the conventional cell.", "The remaining notes are on the crystal's structure and ground state.", "The gap in r²SCAN is typically 20 to 30% too narrow, by our tests."], "caution": "Some of these results are doubtful; see the notes after them.", "structure": {"cell": {"a": 10.775}, "sites": [["Ba", "24d", 0, 0.25, 0.25], ["Zr", "4a", 0, 0, 0], ["O", "8c", 0.25, 0.25, 0.25], ["O", "24e", 0.2005, 0, 0]], "relaxed_in": "r²SCAN", "starting_structure": "a calculated one from the Materials Project"}, "values": {"conductivity_W_per_m_K": null}, "ground_state": {"method": "r²SCAN", "program": "dft", "energy_above_hull_meV_per_atom": 57, "magnetic_order": "none"}, "notes_on_the_results": {"notes": ["The conductivity isn't settled, since at 600 K the calculated widths of its phonons are on average 14.3% of their frequencies, and we trust this perturbation theory only up to 8%. The fitted force constants give no imaginary phonon.", "The solution itself came to 1.12 W/(m K), as a mean over directions. That and the figures below may be far off, and count as no values. In our tests, crystals that were too anharmonic mostly came out at 0.4 to 0.9 times their measured conductivities, but CuI at 4 times. The force constants were fitted to the forces in 42 randomly displaced supercells, with Born charges found by perturbation theory with r²SCAN.", "The heat capacity is 1.93 MJ/(m³ K). In displacements as large as classical thermal motion's, the cubic forces are 25% of the harmonic ones. The strongest bonds set that figure, which says little of a loosely held atom. Over all the modes, most of which carry little heat, the phonons' widths are on average 14.3% of their frequencies. Four-phonon collisions make 19% of the scattering of those that carry the heat.", "Half of the heat is carried by phonons below 53 cm⁻¹, and nine tenths below 305, in a spectrum that reaches 542 and whose widest gap runs from 472 to 541. Half is carried by free paths of over 3.5 nm, in modes that hold 1.2% of the heat capacity. Half is carried by phonons that are faster than 2.5 km/s, and half by those that live longer than 1.6 ps. These medians follow whichever modes still carry the heat, so more scattering can raise them.", "By frequency, in steps of 50 cm⁻¹ from zero, the shares of the heat are 49, 21, 8, 2, 6, 3, 4 and 3%, with 3% above 400. By branch, counted from the lowest at each wavevector, the first 6 carry 11, 21, 7, 8, 4 and 16%, and the other 39 together 34%.", "These are the 8 modes with the largest shares of the heat on this mesh of 729 wavevectors, each with its number of equivalent wavevectors, its frequency, speed and lifetime, and their joint share: branch 2 at q = (2/9, 2/9, 0), ×12, 25 cm⁻¹, 2.5 km/s, 18 ps, 5.1%; branch 1 at q = (2/9, 0, 0), ×6, 18 cm⁻¹, 2.5 km/s, 26 ps, 4.7%; branch 2 at q = (2/9, 0, 0), ×6, 18 cm⁻¹, 2.5 km/s, 26 ps, 4.7%; branch 6 at q = (1/3, 1/9, 1/9), ×24, 54 cm⁻¹, 4.2 km/s, 2.9 ps, 4.3%; branch 1 at q = (1/9, 1/9, 1/9), ×8, 16 cm⁻¹, 2.5 km/s, 15 ps, 4.0%; branch 2 at q = (1/9, 1/9, 1/9), ×8, 16 cm⁻¹, 2.5 km/s, 15 ps, 4.0%; branch 4 at q = (1/9, 1/9, 1/9), ×8, 29 cm⁻¹, 4.8 km/s, 3.9 ps, 3.5%; branch 6 at q = (2/9, 0, 0), ×6, 34 cm⁻¹, 4.7 km/s, 5.3 ps, 3.4%. The modes nearest Γ also stand for the longer waves that the mesh misses, so their shares, and those of the lowest frequencies, depend on the mesh. The four-phonon rates are sampled at random, so the lifetime and share of a mode that is scattered mostly that way can be far off.", "It would be 17% higher without four-phonon scattering, the same with one isotope of each element, and the same by relaxation times, which treat every collision as resisting the flow. Tunnelling between modes gives 42% of it, or 0.47 W/(m K), which is left out of the shares of the heat above. Our own correction for the longest sound waves, which phono3py's mesh samples poorly, gives 7% of the conductivity. In grains of 100 nm, whose walls scatter every phonon, it is 1.03 W/(m K), or 92% as much. Of the heat in those grains, tunnelling aside, half is carried below 55 cm⁻¹ and nine tenths below 320, and the lowest three branches carry 33%. Tunnelling isn't calculated again for the mean values without four-phonon scattering, with one isotope of each element and in grains, but is held at 0.47 W/(m K).", "By the fitted force constants, the lowest optical mode at Γ is 26 cm⁻¹, with 99% of its kinetic energy on Ba; and the lowest mode of the waves that double the cell, at X, is 34 cm⁻¹, moving the atoms mostly across the wavevector, with 100% of its kinetic energy on Ba. Under 40 cm⁻¹ the fit can be off by tens of cm⁻¹, and can hide a weak instability.", "At 600 K its phonons are strongly damped. Heat then also shifts their frequencies, which is left out, and can change the value by a third or more.", "A separate calculation of its harmonic spectrum, by frozen waves, found no imaginary mode at its own wavevectors."]}, "run_times": {"this_property": ["Drawing of randomly displaced supercells: 1 s on 4 vCPUs (AMD EPYC).", "r²SCAN single point, 32 runs: from 16 s (45 atoms, 4 k-points) to 37 s (75 atoms, 2 k-points) on 4 vCPUs (AMD EPYC), summing to 14 min.", "r²SCAN single point, 14 runs: from 9 s (60 atoms, 4 k-points) to 24 s (75 atoms, 2×2×2 k-mesh) on 16 vCPUs (AMD EPYC), summing to 3.2 min.", "r²SCAN DFPT permittivity and Born charges with their ground state (15 atoms, 3×3×3 k-mesh, further k-points of its own for the field's response): 34 s on 4 vCPUs (AMD EPYC).", "phono3py and FourPhonon, phonon Boltzmann transport with three-phonon scattering and randomly sampled four-phonon processes, after a fit of force constants to given forces (15 atoms, 729 three-phonon q-points): 1.7 min on 16 vCPUs (Intel Xeon).", "Together these used 2.3 vCPU-hours."]}}